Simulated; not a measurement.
{"material": "amorphous SiO₂/largely crystalline HfO₂ with an oxide layer of 75% Dy and 25% La", "family": "dipole layers between amorphous silica and largely crystalline hafnia", "design": {"dopant": "La", "codopant": "Dy", "share": 75}, "added_cations_1e14_per_cm2": {"Dy": 5.44, "La": 1.81}, "method": "Learned potentials made this structure. NEP89 quenched the two films, and PET-MAD relaxed them, and then, with every mass set to 25 u, melted the middle of the stack at 5000 K, held it at 3200 K for 4.5 ps, cooled it to 1400 K in 9 ps and then to 100 K, and relaxed it. r²SCAN in our DFT code at 500 eV (PAW, Γ point, dipole correction) then relaxed it for up to 12 steps, towards 0.12 eV/Å. Atoms tagged 0 stayed where the potentials put them, and those tagged 2 moved as one body. The undoped stacks' and crystalline oxides' values were calculated beforehand in our DFT code, with the same PAW files. A threshold shift is the vacuum step of a blank, which is the same stack with a layer of HfO₂, less this stack's. The learned potential is poor for open 4f shells, so it melted Y in place of Dy, and only the DFT relaxation tells the two apart. There Dy is trivalent, with its 4f electrons held in the core, so their levels are left out of the gap.", "check_against_measurements": "This method missed its check: for six elements, differences between mean shifts were 0.32 V off, where 0.25 was allowed and predicting no change gives 0.44. That supports a large change's direction, and not its size. The other quantities are unchecked. Measured with Dy alone, in other stacks: about −0.25 V from a 1 nm cap, of which an unknown share reached the interface (Van Elshocht et al., Journal of Vacuum Science and Technology B 27, 209, 2009).", "limits": "There is no silicon channel, gate metal or fixed charge, and the layer was put at the interface by hand. The potentials have no explicit long-range electrostatics. PET-MAD's energies favour large dipoles more than r²SCAN's do, so it probably exaggerates differences between layers. The slab's free faces can set its gap. The melt's height is fixed by an assumed volume for each oxide, which the added thickness mostly repeats.", "note": "This is one small glass. Its step scatters from glass to glass by 0.6 to 1.2 V, depending on the layer, so only the mean of many is a prediction. A state's shares are as our DFT code divides it among the atoms, and another division would give other shares.", "caution": "Some of these results are doubtful; see the notes after them.", "zero_of_the_shifts": "The blank only adds HfO₂ to HfO₂, which should shift nothing, yet its vacuum step lies 0.26 ± 0.05 V from that of the stack with no layer, for an unknown cause. So the zero of these shifts is unsure by about that much, and those from the blank were mostly more negative than the measured ones.", "threshold_shift_of_all_cells_V": {"mean": -0.403, "standard_error": 0.076, "cells": 128, "mean_from_the_stack_with_no_layer": -0.138}, "r2SCAN": {"vacuum_step_hafnia_less_silica_eV": -1.458, "slab_gap_eV": 4.386, "highest_filled_state_shares": {"Si": 0.03, "O": 0.95, "Hf": 0.0, "Dy": 0.01, "La": 0.0}, "lowest_empty_state_shares": {"Si": 0.0, "O": 0.4, "Hf": 0.6, "Dy": 0.0, "La": 0.0}, "threshold_shift_V": 0.062, "largest_force_left_eV_per_angstrom": 0.09, "dopants": {"Dy": {"effective_coordination_number": 5.73, "oxygen_bond_angstrom": 2.281, "share_of_its_oxygens_on_Si": 0.33, "share_of_its_oxygens_on_Hf": 0.74}, "La": {"effective_coordination_number": 5.86, "oxygen_bond_angstrom": 2.443, "share_of_its_oxygens_on_Si": 0.23, "share_of_its_oxygens_on_Hf": 0.85}}, "Si_O_Si_bridges": 43, "oxygens_on_one_Si": 10, "O_O_bonds": 0}, "structure_from_the_learned_potentials": {"cell_angstrom": [10.5, 10.5, 29.0], "elements": "Si O O Si O O O O O O O O O O Si O O O O Si O Si O Si O O O Si O O Si O Si Si O O O O O Si O O Si Si Si Si Si O O O O O O Si Si O O O Si Si Si Si O O O O O O Si Si O O O O Hf O O Hf Hf O O Hf O O O O O Hf Hf O O Hf Hf O O Hf O O O O O Hf O O O Hf Hf Hf O O Hf O O O Hf O O O O O O O O Hf O Hf Hf Hf Hf O O O O O O O O Hf Hf Hf Hf O O O O O O Dy Dy O O O La Dy O O O O La O Dy Dy O Dy", "tags": "10011111001101001000000010101101100110010001010000011001001111001111100122122122222111111222112121112121222112121222112211221121211122121222111111111111111111111111", "positions_angstrom": [[5.69, 5.156, 9.754], [6.033, 1.217, 6.198], [3.886, 8.082, 8.514], [3.579, 5.905, 11.724], [5.524, 8.054, 12.538], [10.355, 6.986, 12.007], [4.083, 10.376, 12.599], [4.767, 6.191, 10.629], [4.447, 2.524, 7.924], [1.002, 2.716, 5.161], [4.301, 2.459, 12.184], [7.224, 5.281, 10.302], [8.086, 0.843, 7.884], [1.383, 7.659, 9.592], [3.244, 1.565, 8.454], [6.092, 9.52, 7.73], [2.459, 7.083, 11.84], [9.304, 9.105, 7.932], [6.905, 5.936, 5.926], [1.547, 9.244, 5.765], [5.449, 5.414, 8.177], [9.769, 4.477, 8.394], [0.288, 3.91, 7.293], [2.596, 6.413, 5.888], [0.472, 7.989, 14.351], [10.462, 9.365, 5.486], [10.07, 0.798, 12.41], [6.982, 0.121, 6.9], [4.213, 5.557, 13.178], [5.134, 3.69, 10.145], [2.14, 1.703, 5.776], [8.712, 3.841, 11.914], [10.042, 6.827, 13.641], [4.805, 9.402, 8.701], [7.857, 9.764, 5.832], [10.031, 5.181, 9.869], [8.703, 9.923, 10.394], [8.753, 5.523, 7.703], [1.642, 5.239, 5.29], [3.779, 3.172, 10.857], [5.622, 3.816, 6.025], [9.032, 7.354, 5.869], [8.516, 5.862, 6.139], [6.718, 0.421, 14.101], [4.952, 2.414, 6.374], [4.13, 1.339, 13.33], [9.152, 8.893, 6.297], [4.192, 6.049, 5.868], [2.104, 0.169, 5.224], [2.278, 7.878, 5.183], [9.487, 4.816, 5.278], [2.941, 2.113, 9.946], [8.155, 1.116, 14.353], [5.515, 5.344, 6.541], [2.284, 7.912, 8.265], [5.242, 9.552, 10.287], [2.138, 6.531, 7.443], [2.01, 1.713, 7.412], [9.09, 10.437, 8.861], [1.078, 7.722, 11.194], [5.37, 9.524, 11.939], [8.639, 4.388, 10.441], [3.814, 0.082, 8.292], [1.738, 9.137, 7.368], [10.471, 0.64, 9.496], [8.748, 3.372, 9.127], [0.753, 9.307, 11.427], [2.862, 4.476, 11.26], [10.166, 10.496, 11.027], [0.465, 4.179, 5.703], [3.65, 2.209, 5.426], [1.165, 1.461, 17.953], [7.303, 10.102, 23.773], [2.055, 3.091, 23.79], [10.161, 6.44, 18.443], [2.055, 10.096, 23.778], [4.498, 6.588, 23.839], [2.139, 4.699, 19.711], [5.927, 3.091, 22.299], [9.742, 3.095, 23.836], [7.302, 3.098, 23.766], [0.682, 10.096, 22.306], [9.744, 6.598, 23.83], [8.932, 3.407, 16.211], [3.83, 8.141, 17.486], [0.752, 8.095, 17.86], [8.612, 6.861, 19.641], [2.227, 1.289, 16.011], [7.318, 5.044, 19.72], [2.055, 6.598, 23.789], [4.498, 3.086, 23.834], [0.684, 3.098, 22.315], [7.434, 1.187, 19.611], [3.81, 1.684, 17.173], [10.068, 4.846, 22.021], [7.577, 8.202, 16.042], [2.091, 8.344, 21.826], [6.104, 6.617, 20.178], [0.964, 10.193, 20.109], [0.997, 2.989, 15.868], [7.339, 8.346, 21.821], [7.702, 4.966, 16.402], [10.066, 8.347, 22.015], [0.94, 6.431, 20.131], [2.094, 4.848, 21.833], [8.597, 8.346, 23.403], [3.347, 1.339, 23.411], [4.895, 3.052, 18.102], [3.486, 3.074, 19.531], [7.341, 4.854, 21.817], [2.212, 1.281, 19.709], [4.498, 10.088, 23.837], [0.928, 4.844, 18.031], [9.744, 10.096, 23.829], [8.594, 1.346, 23.4], [7.338, 1.347, 21.815], [4.078, 4.233, 16.618], [8.546, 9.877, 19.47], [10.066, 1.349, 22.016], [4.811, 1.339, 22.015], [3.511, 10.399, 19.149], [3.345, 10.085, 15.734], [4.816, 4.842, 22.024], [3.347, 8.338, 23.412], [6.445, 3.162, 20.06], [4.437, 6.213, 17.055], [8.594, 4.846, 23.403], [10.294, 3.119, 17.659], [5.928, 10.092, 22.304], [6.209, 1.446, 18.059], [8.807, 6.597, 16.77], [6.151, 6.547, 15.754], [2.091, 1.351, 21.827], [4.815, 8.34, 22.021], [8.898, 4.586, 18.517], [7.304, 6.597, 23.782], [0.917, 3.068, 20.155], [0.685, 6.597, 22.312], [5.933, 6.592, 22.309], [3.35, 4.839, 23.417], [7.208, 8.407, 19.7], [6.252, 4.815, 17.902], [2.953, 6.422, 15.723], [8.986, 9.471, 16.327], [6.469, 9.675, 15.162], [2.86, 1.92, 14.175], [3.547, 5.887, 18.904], [6.303, 6.299, 13.455], [10.172, 10.217, 18.065], [6.595, 8.496, 17.776], [8.481, 7.392, 14.014], [0.769, 10.428, 15.778], [2.693, 8.256, 19.54], [2.029, 8.401, 15.917], [7.401, 4.577, 14.467], [10.425, 5.308, 14.108], [5.444, 1.426, 14.307], [6.649, 10.387, 12.549], [2.385, 4.515, 14.688], [9.08, 1.738, 18.57], [4.878, 10.165, 17.28], [9.838, 10.006, 14.249], [6.12, 10.088, 20.2], [9.049, 3.255, 13.914]]}, "structure_after_r2SCAN": {"cell_angstrom": [10.5, 10.5, 29.0], "elements": "Si O O Si O O O O O O O O O O Si O O O O Si O Si O Si O O O Si O O Si O Si Si O O O O O Si O O Si Si Si Si Si O O O O O O Si Si O O O Si Si Si Si O O O O O O Si Si O O O O Hf O O Hf Hf O O Hf O O O O O Hf Hf O O Hf Hf O O Hf O O O O O Hf O O O Hf Hf Hf O O Hf O O O Hf O O O O O O O O Hf O Hf Hf Hf Hf O O O O O O O O Hf Hf Hf Hf O O O O O O Dy Dy O O O La Dy O O O O La O Dy Dy O Dy", "tags": "10011111001101001000000010101101100110010001010000011001001111001111100122122122222111111222112121112121222112121222112211221121211122121222111111111111111111111111", "positions_angstrom": [[5.701, 5.145, 9.734], [6.033, 1.217, 6.198], [3.886, 8.082, 8.514], [3.544, 5.889, 11.65], [5.517, 7.982, 12.483], [10.301, 6.878, 11.793], [4.103, 10.344, 12.45], [4.779, 6.179, 10.604], [4.447, 2.524, 7.924], [1.002, 2.716, 5.161], [4.41, 2.46, 12.092], [7.215, 5.249, 10.368], [8.086, 0.843, 7.884], [1.347, 7.744, 9.567], [3.244, 1.565, 8.454], [6.092, 9.52, 7.73], [2.429, 7.072, 11.773], [9.304, 9.105, 7.932], [6.905, 5.936, 5.926], [1.547, 9.244, 5.765], [5.449, 5.414, 8.177], [9.769, 4.477, 8.394], [0.288, 3.91, 7.293], [2.596, 6.413, 5.888], [0.406, 7.785, 14.116], [10.462, 9.365, 5.486], [10.108, 0.927, 12.332], [6.982, 0.121, 6.9], [4.197, 5.477, 13.061], [5.134, 3.685, 10.08], [2.14, 1.703, 5.776], [8.706, 3.606, 11.784], [9.979, 6.64, 13.406], [4.805, 9.402, 8.701], [7.857, 9.764, 5.832], [10.026, 5.098, 9.88], [8.704, 9.994, 10.385], [8.753, 5.523, 7.703], [1.642, 5.239, 5.29], [3.794, 3.166, 10.805], [5.622, 3.816, 6.025], [9.032, 7.354, 5.869], [8.516, 5.862, 6.139], [6.718, 0.332, 13.99], [4.952, 2.414, 6.374], [4.176, 1.296, 13.181], [9.152, 8.893, 6.297], [4.192, 6.049, 5.868], [2.104, 0.169, 5.224], [2.278, 7.878, 5.183], [9.487, 4.816, 5.278], [2.93, 2.094, 9.943], [8.179, 0.941, 14.24], [5.515, 5.344, 6.541], [2.284, 7.912, 8.265], [5.292, 9.494, 10.245], [2.138, 6.531, 7.443], [2.01, 1.713, 7.412], [9.097, 10.446, 8.84], [1.033, 7.717, 11.153], [5.388, 9.444, 11.879], [8.619, 4.287, 10.394], [3.814, 0.082, 8.292], [1.738, 9.137, 7.368], [10.512, 0.623, 9.445], [8.69, 3.363, 9.024], [0.629, 9.284, 11.514], [2.839, 4.46, 11.162], [10.173, 10.559, 10.985], [0.465, 4.179, 5.703], [3.65, 2.209, 5.426], [1.124, 1.294, 17.561], [7.289, 9.926, 23.324], [2.041, 2.915, 23.341], [10.138, 6.252, 18.007], [2.041, 9.92, 23.329], [4.484, 6.412, 23.39], [2.116, 4.534, 19.264], [5.914, 2.915, 21.85], [9.728, 2.919, 23.387], [7.288, 2.922, 23.317], [0.668, 9.92, 21.857], [9.73, 6.422, 23.381], [8.823, 3.209, 15.943], [3.818, 7.99, 17.05], [0.742, 7.915, 17.452], [8.591, 6.7, 19.198], [2.159, 1.113, 15.68], [7.307, 4.871, 19.294], [2.041, 6.422, 23.34], [4.485, 2.91, 23.385], [0.67, 2.921, 21.866], [7.388, 0.995, 19.175], [3.714, 1.517, 16.88], [10.054, 4.67, 21.572], [7.496, 7.984, 15.662], [2.077, 8.168, 21.378], [6.083, 6.433, 19.752], [0.951, 10.029, 19.669], [0.795, 2.732, 15.414], [7.325, 8.169, 21.372], [7.626, 4.773, 15.965], [10.052, 8.171, 21.566], [0.905, 6.241, 19.696], [2.08, 4.672, 21.384], [8.583, 8.17, 22.954], [3.333, 1.162, 22.963], [4.875, 2.879, 17.722], [3.471, 2.92, 19.161], [7.327, 4.678, 21.368], [2.23, 1.113, 19.269], [4.484, 9.912, 23.388], [0.936, 4.671, 17.556], [9.73, 9.92, 23.38], [8.58, 1.17, 22.951], [7.324, 1.171, 21.366], [4.039, 4.059, 16.254], [8.495, 9.688, 19.003], [10.053, 1.173, 21.567], [4.797, 1.163, 21.566], [3.506, 10.205, 18.766], [3.304, 9.971, 15.339], [4.802, 4.666, 21.575], [3.333, 8.162, 22.963], [6.399, 2.978, 19.626], [4.419, 6.057, 16.66], [8.58, 4.67, 22.955], [10.244, 2.933, 17.33], [5.915, 9.916, 21.855], [6.187, 1.279, 17.614], [8.754, 6.38, 16.383], [6.109, 6.331, 15.325], [2.077, 1.175, 21.378], [4.801, 8.164, 21.572], [8.952, 4.396, 18.236], [7.29, 6.421, 23.334], [0.884, 2.905, 19.692], [0.671, 6.421, 21.863], [5.92, 6.416, 21.86], [3.336, 4.663, 22.968], [7.182, 8.215, 19.269], [6.227, 4.641, 17.506], [2.872, 6.24, 15.418], [8.94, 9.212, 15.963], [6.384, 9.583, 15.0], [2.848, 1.856, 13.92], [3.526, 5.738, 18.502], [6.353, 6.057, 13.027], [10.157, 10.024, 17.668], [6.507, 8.213, 17.38], [8.414, 7.195, 13.698], [0.725, 10.22, 15.462], [2.647, 8.082, 19.104], [2.035, 8.239, 15.555], [7.427, 4.36, 14.073], [10.389, 5.132, 13.843], [5.464, 1.365, 14.193], [6.674, 10.308, 12.443], [2.291, 4.347, 14.417], [9.055, 1.54, 18.196], [4.855, 10.002, 16.881], [9.809, 9.796, 13.967], [6.091, 9.908, 19.755], [9.21, 2.945, 13.721]]}, "notes_on_the_results": {"known_limit": "Where our DFT code holds a lanthanide's 4f shell in the core, it uses pslibrary's PAW files with an added f projector. That projector was set by agreement with VASP, so a repeat in VASP isn't wholly independent. "}, "run_times": ["melt and quench of 2 cells with the learned potential PET-MAD, 64 runs (164 atoms): 2,496 to 7,906 s each on 4 vCPUs (AMD EPYC, Intel Xeon).", "r²SCAN relaxation in our DFT code, 128 runs (164 atoms): 144 to 1,318 s each on 16 vCPUs (AMD EPYC, Intel Xeon).", "HSE06 single point in our DFT code, 4 runs (164 atoms): 440 to 667 s each on 16 vCPUs (AMD EPYC)."]}